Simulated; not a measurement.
{"formula": "BaHfF6", "space_group": "Cmme", "property": "point defect", "of": {"defect": "Fe on Hf's site"}, "method": {"name": "r²SCAN supercell at one k-point, searched from several starting structures in PBEsol, corrected for its size, and set against HSE06's band edges", "program": "VASP 6.6.1, with our DFT code for the band edges and the permittivity, and pydefect 0.10.1 for the correction", "known_error": "Twenty-nine levels of Ti to Cu, nearly all in tetrahedral semiconductors, were 0.2 eV from measured ones on average, but both in gaps of over 3.5 eV were 0.8 too high; formation energies were 0.5 eV off for Schottky and Frenkel pairs, nearly all in halides, and a like calculation of neutral oxygen vacancies was 0.8 eV off."}, "notes": ["Charges from +4 to −4 were calculated, in a supercell of 96 atoms whose images lie 10.9 Å apart. There, at one mean-value k-point, away from Γ, VASP relaxed 54 defect structures with PBEsol, and then, with r²SCAN, the best at each charge that the defect held. A relaxation stops, often at its first step in the second functional, once it is predicted to gain under 4 meV more in the first or 8 meV in the second, and that gain is counted. One that runs out of steps may have up to 50 meV left. The size correction (after Kumagai and Oba) uses a static permittivity of 8.2 to 13.3 by axis.", "The band edges are HSE06's, by our DFT code, 9.5 eV apart. Aligned by the mean electrostatic potential, HSE06's valence-band top lies 1.04 eV below r²SCAN's, and its conduction-band bottom 0.51 eV above r²SCAN's, whose gap is 7.98 eV with the supercell's settings. These values leave out spin–orbit coupling, which narrows the ground state's gap by 0.13 eV. Unless it is said below, a deep level stays put while those edges move, so its depth changes by that edge's shift.", "Only the nearest neighbours are listed, so longer bonds may be left out.", "The remaining notes are on the crystal's structure and ground state.", "The gap of a halide in r²SCAN is typically 25 to 35% too narrow, by our tests.", "With spin–orbit coupling a gap in r²SCAN is usually too narrow, so it needn't be nearer the real one than the gap without."], "caution": "Some of these results are doubtful; see the notes after them.", "values": {"stable_charges": null, "transition_levels": null}, "structure": {"cell": {"a": 7.578, "b": 11.487, "c": 5.459}, "sites": [["Ba", "4g", 0, 0.25, 0.4375], ["Hf", "4a", 0.25, 0, 0], ["F", "8m", 0, 0.0656, 0.1571], ["F", "16o", 0.1922, 0.1259, 0.7525]], "relaxed_in": "r²SCAN", "starting_structure": "a calculated one from the Materials Project"}, "ground_state": {"method": "r²SCAN", "program": "our DFT code", "energy_above_hull_meV_per_atom": 9, "magnetic_order": "none"}, "notes_on_the_results": {"notes": ["The defect's levels aren't settled, since at a charge of +4, −3 and −4 a run didn't finish or didn't settle.", "The study goes on without counting those runs of the defect, so none of the numbers below is settled. That leaves no calculated state at a charge of +4 and −4, though one there may be stable. It may lie far lower, so any formation energy below may be far too high, and any charge beyond those that were calculated is a guess. As the Fermi level rises through the gap, the defect's charge goes from +2 to +1, then 0, then −1, then −2, then −3. (+2/+1) lies 1.37 eV above the valence-band top and 8.15 eV below the conduction-band bottom. (+1/0) lies 1.44 eV above the valence-band top and 8.08 eV below the conduction-band bottom. (0/−1) lies 2.58 eV above the valence-band top and 6.94 eV below the conduction-band bottom. (−1/−2) lies 6.22 eV above the valence-band top and 3.30 eV below the conduction-band bottom. (−2/−3) lies 9.31 eV above the valence-band top and 0.21 eV below the conduction-band bottom.", "At a charge of −2, with four unpaired electrons and 95% of the atoms' spin on one Fe, it has 6 F at 2.04 to 2.25 Å, where Hf had 8 F at 2.03 to 2.21 Å (of which 2 F are now 2.71 to 2.85 Å away), and 2 F atoms have moved 0.7 to 0.8 Å away from the defect's site. At a charge of −3, with five unpaired electrons and 82% of the atoms' spin on one Fe, it has 7 F at 2.04 to 2.36 Å, where Hf had 8 F at 2.03 to 2.21 Å (of which 1 F is now 3.57 Å away), and one F atom has moved 1.6 Å away from the defect's site. At a charge of −1, with five unpaired electrons and 88% of the atoms' spin on one Fe, it has 7 F at 1.94 to 2.39 Å, where Hf had 8 F at 2.03 to 2.21 Å (of which 1 F is now 2.42 Å away). At a charge of 0, with four unpaired electrons and 87% of the atoms' spin on one Fe, it has 8 F at 1.79 to 2.38 Å, where Hf had 8 F at 2.03 to 2.21 Å. At a charge of +1, with three unpaired electrons and 81% of the atoms' spin on one Fe, it has 6 F at 1.74 to 1.79 Å, where Hf had 8 F at 2.03 to 2.21 Å (of which 2 F are now 3.14 to 3.17 Å away), and lies 0.5 Å off the site, and 4 F atoms have moved 0.7 to 0.9 Å off their sites.", "Formation energy, not settled: 0.04 eV with the Fermi level in mid-gap (−0.60 eV at the valence-band top and −8.24 eV at the conduction-band bottom), under the conditions of growth that favour the defect most, with chemical potentials, counted from the elements at 0 K, of −7.21 eV for Fe and −16.02 eV for Hf, in equilibrium with F₂ gas at 1000 K and 1 bar, solid HfF₄ (structure by analogy) and solid FeF₃ from the Materials Project. Where the energy is below zero, the defect would form until it had moved the Fermi level.", "At a charge of −2 the defect can capture a hole from the valence-band top, which frees 6.22 eV. Its luminescence isn't settled, since its levels aren't, so these numbers are only for information. The atoms then move, by 6.1 amu^½ Å in mass-weighted distance, and give 1.64 eV to phonons, so the emission peaks at 4.59 eV. Of that relaxation, 0.54 eV is the correction for the cell's size, mostly for the ions' polarisation beyond it. The motion and its forces are only those within the cell. By the forces that set off that motion, the phonons' mean energy is 48 meV, and so the Huang–Rhys factor is 34. That makes the band 0.66 eV wide at half its height in the cold, and 0.77 eV at 300 K. The two states' parabolas cross 3.2 eV up, which is the classical barrier to capture without light. Any error in HSE06's gap passes into these energies.", "At a charge of +2, −3 and −4 at least one starting structure didn't settle, or rearranged the whole cell, and is left out. Where Fe has a partly filled d or f shell, its levels are less sure, since r²SCAN misplaces such a shell. The spin isn't settled, since with three unpaired electrons the charge of −3 lies only about 0.03 eV higher than with five. That near the conduction-band bottom, and at so high a charge, (−2/−3) may not lie in the gap at all, given the error of the correction for the cell's size.", "These further numbers aren't settled. A state at a charge of −4 isn't counted, since the run of another spin didn't settle. If it is counted, then by r²SCAN's own states, at +2, +1, 0, −1, −2, −3 and −4, the uncounted state at a charge of −4 misses being stable by 0.98 eV.", "The remaining notes are on the crystal's structure and ground state.", "The crystal lies 9 meV per atom above another structure of this formula, one built by analogy with a form of BaZrF₆, in space group P2_1/c."]}, "run_times": {"this_property": ["Our DFT code, r²SCAN single point (16 atoms, 48 k-points): 10 s on 4 vCPUs (AMD EPYC).", "Our DFT code, HSE06 single point with band energies (16 atoms, 36 k-points, bands at 4 k-points): 68 s on 16 vCPUs (AMD EPYC).", "Our DFT code, r²SCAN single point with band energies (16 atoms, 90 k-points, bands at 4 k-points): 14 s on 4 vCPUs (AMD EPYC).", "Our DFT code, r²SCAN DFPT Γ-point phonons, permittivity and Born charges with their ground state (16 atoms, 48 k-points, further k-points of its own for the field's response): 31 s on 16 vCPUs (AMD EPYC).", "pydefect, finite-size charge corrections, 51 runs: 2 to 3 s each on 4 vCPUs, summing to 2.1 min.", "Its runs, timed or not, include those on the perfect crystal, and any on an element, but not those behind its hull of competing phases."]}}